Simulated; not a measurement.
{"formula": "Ca3Al2Si3O12", "space_group": "Ia-3d", "property": "the electronic and static permittivities, Born charges and optical vibrations at Γ", "method": {"name": "the dielectric response, starting from the crystal as relaxed in HSEsol", "program": "our DFT code", "run_in": "HSEsol", "as_run": ["Our DFT code calculated the response to a field and the vibrations at Γ by perturbation theory in HSEsol, for the relaxed crystal. The force constants come from a coarser k-mesh than usual, and are corrected by the change that r²SCAN shows between the two."], "by_quantity": ["birefringence: HSEsol, of the electrons alone, at long wavelengths; in size", "refractive index: HSEsol, of the electrons alone, at long wavelengths"], "in_general": "Perturbation theory gives the electronic permittivity and, except in most magnets, the Born charges. Where it can't take the ground state's functional, another stands in. Harmonic vibrations give the ions' part. Against measurements, r²SCAN's electronic permittivity was typically 5% off (HSE06's 2%), at worst 31% high or 66% low, and the top frequency 3%. Across 120 crystals, r²SCAN's static permittivity was typically 4% off below 20, and 21% above. Our DFT code gives the electrons' response and force constants. A repeat uses VASP. Our own scripts take slopes where runs give only forces or Berry phases, impose symmetry and sum rules, find the modes, and apply Gonze and Lee's formulas."}, "notes": ["Our DFT code calculated the response to a field and the vibrations at Γ by perturbation theory in HSEsol, for the relaxed crystal. The force constants come from a coarser k-mesh than usual, and are corrected by the change that r²SCAN shows between the two."], "structure": {"cell": {"a": 11.764}, "sites": [["Ca", "24c", 0.125, 0, 0.25], ["Al", "16a", 0, 0, 0], ["Si", "24d", 0.375, 0, 0.25], ["O", "96h", 0.0381, 0.0455, 0.6511]], "relaxed_in": "HSEsol", "starting_structure": "a measured one from the Crystallography Open Database"}, "values": {"electronic_permittivity": 3.0, "static_permittivity": 8.5, "refractive_index": 1.733, "birefringence": 0, "lowest_optical_vibration_at_Γ_in_cm⁻¹": 155, "highest_vibration_at_Γ_without_the_longitudinal_shift_in_cm⁻¹": 1030, "highest_vibration_at_Γ_with_the_longitudinal_shift_in_cm⁻¹": 1030}, "notes_on_the_results": {"notes": ["Electronic permittivity ε∞, with the ions held: 3.00. Well below the gap and above the vibrations, the mean gives a refractive index of 1.733.", "Born charges in e, as means over directions: Ca +2.38 (principal values +2.09, +2.42 and +2.63), Al +3.18, Si +3.18, O −1.92 (principal values −2.47, −1.69 and −1.60).", "Static permittivity, with the ions free and the cell held: 8.47. Of the 5.46 that the ions add to the mean, 1.75 comes from the vibration at 446 cm⁻¹ (kinetic energy 49% Al, 33% O and 16% Ca), 1.21 from that at 396 cm⁻¹ (53% O and 36% Al) and 0.48 from that at 184 cm⁻¹ (43% O, 25% Ca, 17% Si and 15% Al). The lowest vibration that adds 0.1 or more is at 155 cm⁻¹ (73% Ca, 16% O and 10% Al), and adds 0.21. The polar vibrations' mean frequency, weighted by what each adds and taken over inverse squares, is 314 cm⁻¹.", "Optical vibrations at Γ, without the longitudinal shift, run from 155 to 1030 cm⁻¹, and number 237. The lowest one's kinetic energy is 73% Ca, 16% O and 10% Al, and the highest one's 60% O and 39% Si. With the field that a long polar wave brings, the polar vibrations reach 1023 cm⁻¹ at most, so the highest frequency is still the 1030 of one that isn't polar."]}, "run_times": {"this_calculation": ["Our DFT code, HSEsol DFPT Γ-point phonons with their ground state (80 atoms, 2×2×2 k-mesh): 4.2 h on 32 vCPUs (Intel Xeon).", "Our DFT code, r²SCAN DFPT Γ-point phonons with their ground state, 2 runs (80 atoms): 51 s (2×2×2 k-mesh) and 7.3 min (3×3×3 k-mesh) on 16 vCPUs.", "Our DFT code, HSEsol single point (80 atoms, 2×2×2 k-mesh): 2.8 min on 16 vCPUs (AMD EPYC).", "Our DFT code, HSEsol DFPT permittivity and Born charges with their ground state (80 atoms, 2×2×2 k-mesh): 4.2 min on 32 vCPUs (AMD EPYC).", "Together these used 141 vCPU-hours."]}}